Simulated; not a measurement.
{"formula": "NbVC2", "space_group": "R-3m", "property": "magnetic ground state among collinear orders", "method": {"name": "r²SCAN", "program": "dft", "known_error": "On metals of V to Ni other than oxides and halides in our tests, it told rightly whether a magnet has a net moment or is an antiferromagnet in 82 of 96, made strong magnets' net moments 14% too large on average, and gave moments to 13 of 22 that have no magnetic order. Its competing phases and elements may have used one too. Put on one zero, their energies agreed within 0.13 meV per atom in nine of ten, but about one magnetic run in fifty ended in another state."}, "notes": ["The moments are spins alone, and a site's is that within a sphere whose radius is about 0.4 of its atom's shortest bond.", "Plain r²SCAN's moments in the antiferromagnetic metals that we tested were about right where the measured ones are large, but 1 to 2 μB too high where those are about 2 μB or less. Plain r²SCAN also gives moments, small or large, to many metals that have no magnetic order."], "structure": {"cell": {"a": 3.071, "c": 14.882}, "sites": [["Nb", "3a", 0, 0, 0], ["V", "3b", 0, 0, 0.5], ["C", "6c", 0, 0, 0.2451]], "relaxed_in": "r²SCAN", "starting_structure": "a calculated one from the Alexandria database"}, "values": {"magnetic_order": "antiferromagnetic", "kind_of_order_is_decided_in_this_method": false, "net_moment_μB_per_formula_unit": 0.0, "site_moments_μB": {"V": [0.32, -0.32]}}, "ground_state": {"method": "r²SCAN", "program": "dft", "energy_above_hull_meV_per_atom": 85}, "notes_on_the_results": {"notes": ["The magnetic order is undecided, since the lowest states are too close to rank with confidence. The values are for one of them. Spins are opposed in 2/3 of the V–V pairs at 3.07 Å. The spins form alternating (012) layers, 2.5 Å apart. DFT often gives a metal weak moments that the real one lacks, so this one's may not be real.", "This is the lowest state found from six collinear starts. With the two compared states relaxed and with the full k-points, this state lies 0.9 meV per V below the state without moments."]}}